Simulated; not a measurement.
{"formula": "BaAu6Si2", "space_group": "P4/mmm", "property": "Mössbauer parameters", "of": {"nucleus": "197Au"}, "method": {"name": "r²SCAN", "program": "dft", "known_error": "Those of linear gold(I) were 11 to 38% too small, and those of square-planar gold(III) up to 1.9 mm/s off, most of all where the measured one is near zero."}, "notes": ["Spin–orbit coupling is left out, which can move the gradients at and beside Au. In our tests it moved some heavy elements' by next to nothing, and Bi's in Bi₂Se₃ by over half.", "The line was fitted to shifts from −1.47 to +2.45 mm/s, so one outside that range may be further off."], "values": {"sites": {"Au1": {"isomer_shift_mm_per_s": null, "quadrupole_splitting_mm_per_s": -6.87, "Vzz_1e21_V_per_m2": -64.7, "asymmetry": 0, "Vzz_axis": "along c (towards a neighbouring Si)"}, "Au2": {"isomer_shift_mm_per_s": null, "quadrupole_splitting_mm_per_s": -1.11, "Vzz_1e21_V_per_m2": -10.4, "asymmetry": 0, "Vzz_axis": "along c (towards a neighbouring Si)"}, "Au3": {"isomer_shift_mm_per_s": null, "quadrupole_splitting_mm_per_s": -2.77, "Vzz_1e21_V_per_m2": -26.0, "asymmetry": 0.17, "Vzz_axis": "at right angles to c"}}}, "structure": {"cell": {"a": 4.618, "c": 9.811}, "sites": [["Ba", "1a", 0, 0, 0], ["Au", "1c", 0.5, 0.5, 0], ["Au", "1d", 0.5, 0.5, 0.5], ["Au", "4i", 0, 0.5, 0.3269], ["Si", "2h", 0.5, 0.5, 0.2412]], "relaxed_in": "r²SCAN", "starting_structure": "a calculated one from the Alexandria database"}, "ground_state": {"method": "r²SCAN", "program": "dft", "energy_above_hull_meV_per_atom": 99, "magnetic_order": "none"}, "notes_on_the_results": {"notes": ["The parameters are for atoms at rest. Velocities are for the γ ray of 77.3 keV. The splitting has the sign of eQVzz, for the ground level's tabulated quadrupole moment Q of +547 mb (Stone, IAEA, INDC(NDS)-0833, 2021). A site's number counts its element's sites in the structure's order.", "At Au1 the isomer shift comes out as +7.75 mm/s.", "At Au2 the isomer shift comes out as +1.22 mm/s.", "At Au3 the isomer shift comes out as +2.78 mm/s.", "By Löwdin's projections in the DFT code, Au1's d orbitals hold 9.62 electrons, and dxy + dx²−y² − (dxz + dyz)/2 − dz² is +0.13, with z along the axis of Vzz; Au2's d orbitals hold 9.67 electrons, and dxy + dx²−y² − (dxz + dyz)/2 − dz² is +0.11, with z along the axis of Vzz; Au3's d orbitals hold 9.70 electrons, and dxy + dx²−y² − (dxz + dyz)/2 − dz² is +0.14, with z along the axis of Vzz. These counts move charge from anions to cations, so they compare only between sites with like neighbours, and to about 0.03 electron. A positive imbalance makes Vzz more positive, but uneven p orbitals, which aren't counted, often outweigh it.", "The isomer shift is against a source in Pt, from the density at the nucleus by a straight line that is fitted to the measured shifts of 12 sites. It misses those by nearly a fifth of their range, so the shift isn't given as a value."]}, "run_times": {"this_property": ["r²SCAN single point with electric field gradients (9 atoms, 1,960 k-points): 71 s on 4 vCPUs (Intel Xeon).", "r²SCAN single point with electric field gradients on a coarser k-mesh as a check (9 atoms, 968 k-points): 55 s on 4 vCPUs (Intel Xeon).", "r²SCAN single point (9 atoms, 432 k-points): 46 s on 4 vCPUs (Intel Xeon).", "Together these used 11 vCPU-minutes."]}}